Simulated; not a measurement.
{"formula": "HgZnSe2", "space_group": "Pna2_1", "property": "spin–orbit splittings at the band edges", "method": {"name": "r²SCAN with spin–orbit coupling", "program": "dft", "known_error": "In our tests on 11 semiconductors with no atom heavier than tellurium, r²SCAN's split-off energies were typically 5% under the measured ones (in Carrier and Wei, arXiv:cond-mat/0403409), while its gaps are usually too narrow, and its spin splittings have had only one test against measurement (Sakano et al., arXiv:1205.3005)."}, "notes": ["The bands, and so the gap, were made self-consistent with spin–orbit coupling, with no atom moved.", "The remaining notes are on the crystal's structure and ground state.", "Without spin–orbit coupling, a narrow gap in r²SCAN+rVV10 of a compound of Sb, Te, Hg or Tl can be too wide as well as too narrow."], "caution": "Some of these results are doubtful; see the notes after them.", "values": {"r²SCAN_gap_without_the_coupling_eV": 0.55, "r²SCAN_gap_with_the_coupling_eV": 0.45, "valence_top_at": "Γ", "conduction_bottom_at": "Γ", "valence_split_off_energy_eV": 0.31, "valence_spin_splitting_meV": 0, "valence_spin_splitting_coefficient_α_eV_Å": "under 0.05", "conduction_spin_splitting_meV": 0, "conduction_spin_splitting_coefficient_α_eV_Å": 0.25}, "structure": {"cell": {"a": 7.162, "b": 8.323, "c": 6.83}, "sites": [["Hg", "4a", 0.0875, 0.1241, 0], ["Zn", "4a", 0.0788, 0.6255, 0.0027], ["Se", "4a", 0.0678, 0.6113, 0.6452], ["Se", "4a", 0.0963, 0.1387, 0.6113]], "relaxed_in": "r²SCAN+rVV10", "starting_structure": "a calculated one from the Alexandria database"}, "ground_state": {"method": "r²SCAN+rVV10", "program": "dft", "energy_above_hull_meV_per_atom": 20, "magnetic_order": "none"}, "notes_on_the_results": {"notes": ["r²SCAN's gap with the coupling, 0.45 eV, is well under HSE06's with spin–orbit coupling, 0.95, which can make the spin splittings many times too large.", "Without the coupling, the valence edge at Γ has three levels within 106 meV. With it, the second pair of levels there lies 58 meV lower than the first, and the third 349 meV lower. That fits one threefold level which the crystal field has split, with a split-off energy of 308 meV, though the levels' orbitals weren't examined.", "Without the coupling, the conduction edge isn't a threefold level that lies clear of the other bands, so it gets no split-off energy.", "Spins at the valence edge: the band's two branches lie within 1 meV of each other. Near Γ they have no splitting that is linear in k, or one with a coefficient under 0.05 eV Å. The fit gives about 0.018, which is too small to be resolved here.", "Spins at the conduction edge: the band's two branches lie within 1 meV of each other. Near Γ they part by 2αk, with a linear coefficient α of 0.25 eV Å along [0 1 0], 0.21 along [1 0 0], and next to nothing at right angles to both. The spins circle round the point at right angles to k, in Rashba's pattern. Their component along any one axis makes up at most 58% of their squared length, with each direction of k weighted by its splitting squared. Rashba's pattern makes up 99% of the spins' squared length, with the same weights."]}, "run_times": {"this_property": ["r²SCAN single point, 2 runs (16 atoms): 31 s (36 k-points) and 46 s (96 k-points) on 4 vCPUs (AMD EPYC).", "r²SCAN single point with band energies (16 atoms, 72 k-points, bands at 93 k-points): 37 s on 16 vCPUs (AMD EPYC).", "r²SCAN single point with band energies (16 atoms, 72 k-points, bands at 4 k-points): 61 s on 4 vCPUs (AMD EPYC).", "r²SCAN+SOC single point with band energies (16 atoms, 36 k-points, with a search for the band edges over many further k-points): 2.2 min on 16 vCPUs (AMD EPYC).", "Together these used 54 vCPU-minutes."]}}